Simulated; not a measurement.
{"material": "amorphous SiO₂/largely crystalline HfO₂ with an oxide layer of Te", "family": "dipole layers between amorphous silica and largely crystalline hafnia", "design": {"dopant": "Te", "codopant": null, "share": 50}, "added_cations_1e14_per_cm2": {"Te": 7.26}, "method": "Learned potentials made this structure. NEP89 quenched the two films, and PET-MAD relaxed them, and then, with every mass set to 25 u, melted the middle of the stack at 5000 K, held it at 3200 K for 4.5 ps, cooled it to 1400 K in 9 ps and then to 100 K, and relaxed it. r²SCAN at 500 eV (PAW, Γ point, dipole correction) then relaxed it for up to 12 steps, towards 0.12 eV/Å. Atoms tagged 0 stayed where the potentials put them, and those tagged 2 moved as one body. The undoped stacks' and crystalline oxides' values were calculated beforehand in the DFT code, with the same PAW files. A threshold shift is the vacuum step of a blank, which is the same stack with a layer of HfO₂, less this stack's.", "check_against_measurements": "This method missed its check: for six elements, differences between mean shifts were 0.32 V off, where 0.25 was allowed and predicting no change gives 0.44. That supports a large change's direction, and not its size. The other quantities are unchecked. No measured shift was compared for Te.", "limits": "There is no silicon channel, gate metal or fixed charge, and the layer was put at the interface by hand. The potentials have no explicit long-range electrostatics. PET-MAD's energies favour large dipoles more than r²SCAN's do, so it probably exaggerates differences between layers. The slab's free faces can set its gap. The melt's height is fixed by an assumed volume for each oxide, which the added thickness mostly repeats.", "note": "This is one small glass. Its step scatters from glass to glass by 0.6 to 1.2 V, depending on the layer, so only the mean of many is a prediction. A state's shares are as the DFT code divides it among the atoms, and another division would give other shares.", "zero_of_the_shifts": "The blank only adds HfO₂ to HfO₂, which should shift nothing, yet its vacuum step lies 0.26 ± 0.05 V from that of the stack with no layer, for an unknown cause. So the zero of these shifts is unsure by about that much, and those from the blank were mostly more negative than the measured ones.", "threshold_shift_of_all_cells_V": {"mean": -0.907, "standard_error": 0.072, "cells": 128, "mean_from_the_stack_with_no_layer": -0.642}, "r2SCAN": {"vacuum_step_hafnia_less_silica_eV": -1.114, "slab_gap_eV": 3.116, "highest_filled_state_shares": {"Si": 0.02, "O": 0.74, "Hf": 0.01, "Te": 0.23}, "lowest_empty_state_shares": {"Si": 0.02, "O": 0.45, "Hf": 0.02, "Te": 0.5}, "threshold_shift_V": -0.798, "largest_force_left_eV_per_angstrom": 0.084, "dopants": {"Te": {"effective_coordination_number": 3.66, "oxygen_bond_angstrom": 1.979, "share_of_its_oxygens_on_Si": 0.35, "share_of_its_oxygens_on_Hf": 0.54}}, "Si_O_Si_bridges": 42, "oxygens_on_one_Si": 13, "O_O_bonds": 0}, "structure_from_the_learned_potentials": {"cell_angstrom": [10.5, 10.5, 30.0], "elements": "Si Si O O O O Si Si O Si Si Si O O Si O O O O O Si Si Si O Si Si O O Si Si O Si O O O O O Si Si O O O O O O O O O O O Si O Si O O O Si O O O Si O O O O O O O O Si Si O O O O O O O O Hf Hf O Hf Hf O O Hf O O Hf Hf O O O Hf O O O O O O O Hf O O Hf Hf Hf Hf O O Hf Hf O O O Hf Hf O O O O O O Hf O O Hf Hf O O O O Hf O O Hf O O O Hf O Hf O O Te Te Te O O Te Te O O O O Te O O O O Te O O O O O Te", "tags": "010100010111011111010101011000001110111100011011101101011010000110011010122222112222222112211212121211111112222112212221112122121212211111221111111111111111111111111111", "positions_angstrom": [[0.085, 1.847, 6.311], [1.005, 8.147, 9.339], [5.733, 1.923, 8.973], [2.389, 5.966, 13.734], [9.48, 2.924, 5.68], [9.494, 8.159, 6.251], [8.336, 3.964, 6.306], [4.478, 7.977, 11.417], [6.788, 7.422, 6.021], [2.94, 2.912, 11.277], [6.926, 1.668, 9.998], [7.878, 9.946, 14.419], [6.843, 3.628, 5.732], [8.138, 5.757, 10.543], [7.169, 9.409, 11.51], [4.674, 5.123, 14.226], [8.084, 8.431, 10.595], [3.175, 8.626, 12.142], [8.656, 5.58, 6.202], [10.162, 3.804, 16.171], [0.212, 9.227, 6.602], [0.118, 3.415, 11.629], [4.4, 2.756, 8.578], [0.537, 4.942, 12.057], [8.275, 7.118, 6.683], [8.671, 7.146, 9.805], [1.209, 9.09, 10.647], [4.267, 8.167, 5.24], [3.259, 9.254, 5.99], [3.869, 7.798, 8.358], [1.657, 8.867, 5.878], [5.261, 3.991, 5.993], [5.804, 8.684, 11.976], [10.293, 7.104, 9.68], [4.495, 6.44, 11.907], [4.216, 2.88, 5.368], [8.02, 9.706, 12.827], [0.426, 9.702, 14.937], [0.036, 5.377, 16.078], [3.766, 3.212, 9.934], [1.594, 2.156, 5.762], [10.28, 0.24, 6.115], [2.362, 7.375, 8.786], [4.61, 8.025, 9.79], [7.541, 0.983, 14.728], [8.092, 7.309, 8.303], [8.352, 1.512, 9.279], [3.157, 1.022, 19.196], [6.825, 3.051, 10.938], [3.715, 9.208, 7.56], [0.823, 5.988, 13.234], [0.686, 7.424, 12.525], [5.203, 6.975, 5.919], [6.498, 6.354, 15.978], [8.313, 3.641, 7.887], [1.064, 9.757, 13.364], [1.549, 8.738, 12.19], [0.012, 2.103, 7.912], [1.418, 2.84, 10.798], [4.516, 6.73, 7.358], [3.172, 1.799, 6.039], [5.078, 5.465, 5.293], [3.427, 1.845, 7.65], [10.333, 5.847, 14.503], [9.737, 3.492, 10.152], [3.462, 0.288, 5.482], [4.916, 3.97, 7.605], [9.313, 9.432, 15.007], [3.302, 9.618, 17.267], [9.313, 2.744, 8.781], [3.758, 5.47, 12.963], [0.502, 9.185, 8.22], [9.038, 3.497, 12.488], [4.464, 4.317, 22.948], [1.987, 2.562, 24.705], [4.796, 6.067, 24.759], [10.046, 2.559, 24.76], [1.988, 6.064, 24.706], [8.854, 7.984, 19.298], [3.539, 4.749, 15.794], [3.354, 9.564, 23.232], [7.236, 9.565, 24.704], [5.941, 7.813, 24.334], [0.69, 4.309, 24.335], [4.464, 0.815, 22.949], [1.936, 7.814, 22.747], [0.689, 7.81, 24.334], [8.493, 4.457, 19.216], [8.208, 9.555, 21.236], [0.692, 0.81, 24.335], [8.604, 9.562, 23.232], [0.562, 2.463, 13.111], [8.422, 0.323, 19.061], [9.716, 0.811, 22.947], [4.503, 2.599, 19.614], [7.186, 7.81, 22.747], [1.056, 7.442, 18.653], [1.987, 9.562, 24.705], [0.528, 9.456, 20.431], [7.238, 6.065, 24.707], [5.88, 2.574, 21.027], [3.051, 9.629, 20.979], [9.809, 6.139, 19.243], [3.288, 4.209, 12.142], [8.385, 2.49, 20.909], [1.915, 7.778, 20.544], [1.796, 4.38, 20.625], [3.353, 6.066, 23.233], [5.939, 0.813, 24.335], [4.796, 9.563, 24.759], [7.234, 2.562, 24.704], [4.316, 9.834, 19.144], [7.216, 7.797, 20.624], [10.047, 6.06, 24.757], [1.936, 4.313, 22.749], [5.743, 4.216, 19.054], [8.603, 2.56, 23.233], [8.604, 6.061, 23.232], [4.794, 2.566, 24.76], [5.851, 9.346, 20.4], [6.472, 7.009, 18.675], [5.862, 6.092, 20.867], [9.714, 4.309, 22.949], [5.649, 0.965, 19.038], [3.354, 2.565, 23.232], [7.186, 0.812, 22.748], [3.061, 2.583, 21.142], [5.939, 4.314, 24.336], [1.734, 0.855, 20.601], [7.184, 4.314, 22.749], [8.422, 6.079, 21.067], [1.936, 0.815, 22.748], [9.715, 7.812, 22.945], [2.426, 7.612, 17.09], [5.106, 3.614, 16.456], [3.157, 6.079, 21.021], [7.061, 0.664, 20.577], [3.917, 6.113, 17.301], [4.465, 7.815, 22.946], [10.046, 9.56, 24.759], [7.026, 4.375, 20.665], [0.643, 6.14, 20.81], [4.516, 5.95, 19.308], [5.664, 9.048, 17.373], [2.471, 3.21, 15.062], [6.872, 4.282, 16.725], [9.958, 9.725, 18.78], [9.71, 2.795, 19.296], [7.538, 3.948, 14.876], [6.697, 8.997, 15.08], [8.869, 2.505, 15.232], [7.565, 4.491, 11.908], [1.14, 8.577, 15.831], [6.722, 0.3, 10.818], [7.912, 2.483, 16.92], [3.519, 7.842, 19.15], [4.652, 9.578, 15.764], [0.661, 0.763, 15.353], [3.269, 1.675, 12.254], [0.512, 0.922, 18.941], [3.251, 4.269, 19.218], [2.065, 1.665, 14.005], [0.538, 2.636, 20.797], [0.484, 4.338, 19.002], [9.596, 6.158, 17.155], [1.633, 5.713, 16.372], [3.881, 7.971, 15.336], [7.177, 7.756, 16.992]]}, "structure_after_r2SCAN": {"cell_angstrom": [10.5, 10.5, 30.0], "elements": "Si Si O O O O Si Si O Si Si Si O O Si O O O O O Si Si Si O Si Si O O Si Si O Si O O O O O Si Si O O O O O O O O O O O Si O Si O O O Si O O O Si O O O O O O O O Si Si O O O O O O O O Hf Hf O Hf Hf O O Hf O O Hf Hf O O O Hf O O O O O O O Hf O O Hf Hf Hf Hf O O Hf Hf O O O Hf Hf O O O O O O Hf O O Hf Hf O O O O Hf O O Hf O O O Hf O Hf O O Te Te Te O O Te Te O O O O Te O O O O Te O O O O O Te", "tags": "010100010111011111010101011000001110111100011011101101011010000110011010122222112222222112211212121211111112222112212221112122121212211111221111111111111111111111111111", "positions_angstrom": [[0.085, 1.847, 6.311], [1.024, 8.162, 9.332], [5.733, 1.923, 8.973], [2.473, 6.145, 13.478], [9.48, 2.924, 5.68], [9.494, 8.159, 6.251], [8.336, 3.964, 6.306], [4.591, 7.931, 11.389], [6.788, 7.422, 6.021], [3.025, 2.947, 11.265], [6.933, 1.656, 9.981], [8.169, 10.042, 14.27], [6.843, 3.628, 5.732], [8.18, 5.738, 10.522], [7.228, 9.423, 11.456], [4.712, 5.244, 14.292], [8.126, 8.417, 10.571], [3.262, 8.559, 12.065], [8.656, 5.58, 6.202], [10.414, 3.971, 16.173], [0.212, 9.227, 6.602], [0.206, 3.507, 11.593], [4.4, 2.756, 8.578], [0.543, 5.073, 11.948], [8.275, 7.118, 6.683], [8.704, 7.134, 9.789], [1.298, 9.157, 10.585], [4.267, 8.167, 5.24], [3.259, 9.254, 5.99], [3.869, 7.798, 8.358], [1.657, 8.867, 5.878], [5.261, 3.991, 5.993], [5.896, 8.67, 11.974], [10.324, 7.113, 9.684], [4.663, 6.386, 11.87], [4.216, 2.88, 5.368], [8.17, 9.851, 12.676], [0.674, 9.773, 14.836], [0.361, 5.52, 15.999], [3.823, 3.319, 9.922], [1.594, 2.156, 5.762], [10.28, 0.24, 6.115], [2.362, 7.375, 8.786], [4.67, 7.994, 9.761], [7.902, 1.072, 14.664], [8.092, 7.309, 8.303], [8.364, 1.51, 9.274], [3.701, 1.232, 19.005], [6.9, 3.018, 10.955], [3.715, 9.208, 7.56], [0.901, 6.122, 13.105], [0.663, 7.582, 12.477], [5.203, 6.975, 5.919], [6.908, 6.51, 15.851], [8.313, 3.641, 7.887], [1.296, 9.878, 13.278], [1.659, 8.802, 12.117], [0.012, 2.103, 7.912], [1.502, 2.955, 10.768], [4.516, 6.73, 7.358], [3.172, 1.799, 6.039], [5.078, 5.465, 5.293], [3.427, 1.845, 7.65], [10.525, 5.936, 14.443], [9.778, 3.503, 10.129], [3.462, 0.288, 5.482], [4.916, 3.97, 7.605], [9.576, 9.438, 14.822], [3.704, 9.789, 17.125], [9.313, 2.744, 8.781], [3.853, 5.501, 12.958], [0.502, 9.185, 8.22], [9.155, 3.495, 12.457], [5.045, 4.535, 22.771], [2.569, 2.78, 24.528], [5.378, 6.285, 24.582], [10.628, 2.777, 24.583], [2.569, 6.282, 24.529], [9.382, 8.216, 19.135], [3.82, 4.72, 15.932], [3.935, 9.782, 23.055], [7.818, 9.783, 24.527], [6.523, 8.031, 24.157], [1.271, 4.527, 24.158], [5.045, 1.033, 22.772], [2.517, 8.032, 22.57], [1.27, 8.028, 24.157], [9.027, 4.654, 19.064], [8.763, 9.778, 21.063], [1.274, 1.028, 24.158], [9.186, 9.78, 23.055], [0.796, 2.645, 13.133], [8.963, 0.509, 18.868], [10.298, 1.029, 22.77], [5.06, 2.798, 19.417], [7.768, 8.028, 22.57], [1.574, 7.637, 18.517], [2.569, 9.78, 24.528], [1.072, 9.649, 20.267], [7.819, 6.283, 24.53], [6.451, 2.786, 20.827], [3.605, 9.853, 20.806], [10.328, 6.363, 19.126], [3.453, 4.139, 12.255], [8.97, 2.689, 20.724], [2.464, 7.992, 20.386], [2.349, 4.59, 20.449], [3.934, 6.284, 23.056], [6.52, 1.031, 24.158], [5.377, 9.781, 24.582], [7.815, 2.78, 24.527], [4.848, 10.03, 18.965], [7.751, 8.027, 20.456], [10.628, 6.278, 24.58], [2.518, 4.531, 22.572], [6.282, 4.452, 18.901], [9.184, 2.778, 23.056], [9.185, 6.279, 23.055], [5.375, 2.784, 24.584], [6.398, 9.555, 20.22], [6.965, 7.217, 18.516], [6.409, 6.308, 20.715], [10.295, 4.527, 22.772], [6.194, 1.159, 18.87], [3.935, 2.783, 23.055], [7.767, 1.03, 22.571], [3.636, 2.799, 20.956], [6.52, 4.532, 24.159], [2.296, 1.069, 20.421], [7.765, 4.532, 22.572], [8.979, 6.307, 20.891], [2.518, 1.033, 22.57], [10.296, 8.03, 22.768], [2.85, 7.786, 16.893], [5.501, 3.697, 16.508], [3.718, 6.266, 20.848], [7.622, 0.877, 20.389], [4.309, 6.3, 17.165], [5.046, 8.033, 22.769], [10.628, 9.778, 24.582], [7.57, 4.598, 20.502], [1.205, 6.351, 20.676], [5.036, 6.181, 19.155], [6.073, 9.227, 17.205], [2.725, 3.245, 15.104], [7.267, 4.412, 16.655], [10.502, 9.928, 18.616], [10.263, 3.016, 19.108], [7.792, 4.011, 14.782], [6.982, 9.099, 14.917], [9.156, 2.62, 15.16], [7.658, 4.467, 11.88], [1.446, 8.678, 15.713], [6.695, 0.27, 10.748], [8.186, 2.597, 16.834], [4.058, 8.048, 19.018], [5.032, 9.758, 15.61], [0.835, 0.831, 15.304], [3.313, 1.631, 12.138], [1.046, 1.107, 18.798], [3.774, 4.46, 18.998], [2.258, 1.758, 13.988], [1.094, 2.857, 20.608], [1.013, 4.575, 18.848], [10.009, 6.392, 17.071], [1.981, 5.831, 16.239], [4.23, 8.174, 15.175], [7.599, 7.923, 16.811]]}, "run_times": ["melt and quench of 2 cells with the learned potential PET-MAD, 64 runs (168 atoms): 2,813 to 6,024 s each on 4 vCPUs (AMD EPYC, Intel Xeon).", "r²SCAN relaxation, 128 runs (168 atoms): 122 to 810 s each on 16 vCPUs (AMD EPYC, Intel Xeon).", "HSE06 single point, 4 runs (168 atoms): 427 to 714 s each on 16 vCPUs (AMD EPYC, Intel Xeon)."]}